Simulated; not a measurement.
{"formula": "La3NpO7", "space_group": "P-1", "property": "effective masses", "method": {"name": "r²SCAN without spin–orbit coupling or phonons, as the bare bands' conductivity masses, averaged over each edge's carriers at 300 K", "program": "The DFT code and BoltzTraP2 26.3.1"}, "notes": ["A carrier's mass is the harmonic mean over directions.", "The distance to the next band is the least at one k-point, among the states within 0.1 eV of the edge.", "A density-of-states mass is that of one band with both spins which would hold as many carriers.", "The moments are held in their order, which a real crystal may have lost at 300 K. Another order, even of nearly the same energy, can halve or double a heavy mass.", "Values are capped at 50 mₑ. A heavier mass is only rough, and the interpolation's noise can make it far too light.", "In reality an actinide's 5f bands are much changed by spin–orbit coupling and by correlation, which are left out, so the figures for any edge that is made of them are only a rough guide.", "Coordinates of k are in the reciprocal axes of the conventional cell.", "The remaining notes are on the crystal's structure and ground state.", "A partly filled 5f shell has several states in r²SCAN, and a calculation can end in one that is up to 0.1 eV per atom above the lowest, with another gap and another ranking of the magnetic orders.", "The ground state's moments on neptunium are the spins alone, without the orbital moments that spin–orbit coupling brings. The real moments on neptunium, and their order, may be quite different, or they may vanish.", "r²SCAN puts the filled 5f levels of neptunium too high and the empty ones too low, so the real gap may be much wider than r²SCAN's, as it was by 1.5 to 2 eV in our tests of three dioxides.", "r²SCAN can choose the wrong magnetic order, or give one to a crystal that really has none."], "caution": "Some of these results are doubtful; see the notes after them.", "values": {"electron_mass_mₑ": 30, "electron_masses_by_direction_mₑ": {"at 6° from c": 17, "at 6° from b": 28, "at 2° from the normal to the bc plane": "over 50"}, "electron_density_of_states_mass_mₑ": 8.4, "effective_density_of_conduction_states_at_300_K_per_cm3": 6.1e+20, "conduction_bottom_at": "zone-boundary point k = (0.5, 0.5, 0)", "distance_to_the_next_conduction_band_of_its_spin_eV": 0.1, "distance_to_the_conduction_bottom_of_the_other_spin_eV": 0.48, "hole_mass_mₑ": 13, "hole_masses_by_direction_mₑ": {"at 12° from [01−1]": 11, "at 12° from [111]": 12, "at 22° from the normal to the bc plane": 18}, "hole_density_of_states_mass_mₑ": 4.9, "effective_density_of_valence_states_at_300_K_per_cm3": 2.8e+20, "valence_top_at": "zone-boundary point k = (0, 0.5, 0)", "distance_to_the_next_valence_band_of_its_spin_eV": 0.12, "distance_to_the_valence_top_of_the_other_spin_eV": 1.78}, "structure": {"cell": {"a": 6.821, "b": 6.837, "c": 8.097, "alpha": 89.67, "beta": 72.98, "gamma": 81.49}, "sites": [["La", "2i", 0.002, 0.5379, 0.2506], ["La", "2i", 0.4669, 0.2686, 0.378], ["La", "2i", 0.494, 0.2529, 0.8851], ["Np", "1a", 0, 0, 0], ["Np", "1b", 0, 0, 0.5], ["O", "2i", 0.0637, 0.2793, 0.0169], ["O", "2i", 0.0805, 0.2937, 0.453], ["O", "2i", 0.0941, 0.8787, 0.2245], ["O", "2i", 0.3095, 0.9294, 0.4675], ["O", "2i", 0.3454, 0.9362, 0.8837], ["O", "2i", 0.3627, 0.4479, 0.1513], ["O", "2i", 0.3618, 0.4362, 0.6675]], "relaxed_in": "r²SCAN", "starting_structure": "a guess, made by putting other elements into another crystal's structure, and relaxing or resizing it with learned potentials"}, "ground_state": {"method": "r²SCAN", "program": "dft", "energy_above_hull_meV_per_atom": 0, "magnetic_order": "ferromagnetic", "kind_of_order_is_decided_in_this_method": false}, "notes_on_the_results": {"notes": ["Electrons, whose edge lies at the zone-boundary point k = (0.5, 0.5, 0): 17.1 mₑ at 6° from c, 28.2 at 6° from b and 140 at 2° from the normal to the bc plane, with a harmonic mean of 29.7. Their density-of-states mass, that of one band with both spins which would hold as many carriers as all their valleys do, is 8.35 mₑ. At the edge's own wavevector, the next band of its spin lies 0.18 eV higher. Among the states within 0.1 eV of the edge, that vertical distance falls to about 0.10 eV. The other spin's edge lies about 0.48 eV higher.", "The gap of these bands, 1.10 eV, is well under HSE06's, 3.19, so their edges may be other states than the real ones, or have other shapes.", "The remaining notes are on the crystal's structure and ground state.", "The magnetic order is undecided, since the lowest states are too close to rank with confidence.", "The gap depends on the order: in r²SCAN and on the same k-points, another state, with opposed spins and no net moment, has a gap that is 0.08 eV wider."], "on_the_method": {"known_error": "We have no test on magnets or on bands as narrow as its electrons' and holes', whose masses depend strongly on the functional, and whose real carriers often hop as small polarons."}}, "run_times": {"this_property": ["r²SCAN single point with band energies, 4 runs (22 atoms, 144 k-points, spin-polarised): from 2.9 min (bands at 73 k-points) to 6.7 min (bands at 320 k-points) on 16 vCPUs (Intel Xeon), summing to 17 min.", "BoltzTraP2, band interpolation and Boltzmann transport (22 atoms, 9 bands, 122 irreducible k-points): 5 s on 4 vCPUs (AMD EPYC).", "Together these used 4.7 vCPU-hours."]}}